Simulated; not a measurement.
{"material": "amorphous Hf₄₆Si₃₆Zr₁₈ oxide", "family": "amorphous high-κ oxides", "design": {"base": "Hf", "second": "Si", "second_percent": 36, "third": "Zr", "third_percent": 18, "fourth": null, "fourth_percent": 0, "nitrogen": 0}, "nominal_atomic_percent": {"Hf": 15.33, "O": 66.67, "Si": 12.0, "Zr": 6.0}, "method": "One cell of this glass, which learned potentials quenched from the melt and DFT then relaxed. One cell's values scatter about the glass's. Springs kept the hot anions from pairing. So fast a quench leaves more disorder than a real glass has, and the composition may really crystallise or unmix. VASP then calculated the cells in r²SCAN+rVV10 at one k-point, without spin. A cell counts as relaxed if no force is over 0.15 eV/Å. A learned potential proposes how the ions follow a strain or a field, and directions in which it slides are pinned. That can leave one cell's modulus a fifth too high. The moduli are Voigt's averages, an upper bound. Neighbours are counted within 1.32 times the cation's usual distance to its three nearest anions, and their means are over the cations. The mean bond length averages each kind of bond's median. The formation energy is from the elements' crystals and molecules, whose runs had their own cutoff and k-meshes, with no correction. The electrons' responses are plain r²SCAN's. The spectrum is of independent electrons on a finer mesh, with the empty bands raised by HSE06's shift. Tauc's line is fitted where α is 30,000 to 200,000 per cm, and no gap is given where it ends well below the cells' lowest transitions. The index is at 633 nm, from ε∞ in a finite field, with that spectrum's dispersion.", "check_against_measurements": {"summary": "Against measurements on dense films and bulk glasses of oxides and oxynitrides, this method's mean error, and its root-mean-square error in a change, were: density 1% low and 5% (45 cases); Young's modulus 18% low and 21% (29 cases); index 1% high and 3% (34 cases); dielectric constant κ 3% low and 37% (76 cases); Tauc gap 13% low and 23% (31 cases, and 1 with no value). Over amorphous materials of all sorts, they were 1% high and 2% for 50 bond lengths, and 1% high and 13% for 53 coordination numbers. No formation energy or thermal conductivity was compared.", "properties": {"density": {"bar": "met", "least_change_taken_as_resolved": "12%"}, "Young's modulus": {"bar": "missed, with an error in a change of 21% (23% among films), against a bar of 11% and 64% for predicting no change", "least_change_taken_as_resolved": "26%"}, "refractive index": {"bar": "missed, with an error in a change of 4.1% among films, against a bar of 3.5% and 19% for predicting no change", "least_change_taken_as_resolved": "7%"}, "dielectric constant κ": {"bar": "missed, with an error in a change of 37% (45% among films), against a bar of 15% and 90% for predicting no change", "least_change_taken_as_resolved": "57%"}, "Tauc gap": {"bar": "missed, with an error in a change of 23%, against a bar of 9% and 39% for predicting no change", "least_change_taken_as_resolved": "26%"}, "mean bond length": {"bar": "missed, with an error in a change of 2.7% among films, against a bar of 2% and 22% for predicting no change", "least_change_taken_as_resolved": "4%"}, "mean coordination number": {"bar": "missed, with an error in a change of 13% (15% among films), against a bar of 10% and 69% for predicting no change", "least_change_taken_as_resolved": "17%"}}}, "atoms_in_the_cell": {"Hf": 15, "O": 66, "Si": 12, "Zr": 6}, "density_g_per_cm3": 5.895, "youngs_modulus_gpa": 97.312, "mean_coordination": 5.394, "mean_bond_length_angstrom": 1.976, "formation_energy_ev_per_atom": -3.377, "static_dielectric_constant": 11.61, "refractive_index": 1.874, "tauc_gap_ev": 5.497, "bulk_modulus_gpa": 75.727, "shear_modulus_gpa": 37.84, "electronic_dielectric_constant": 3.427, "hse06_gap_between_levels_at_gamma_ev": 5.345, "failures": [], "structure_from_the_learned_potential": {"cubic_cell_side_angstrom": 10.92, "positions_angstrom": {"Hf": [[9.44, 8.242, 9.477], [6.407, 8.029, 7.34], [2.964, 9.761, 3.967], [4.159, 8.483, 0.724], [6.972, 5.673, 4.954], [3.381, 6.677, 8.286], [0.089, 5.156, 9.793], [9.374, 0.073, 0.572], [4.218, 3.736, 6.596], [7.09, 5.59, 9.151], [8.878, 8.275, 2.552], [0.334, 8.711, 6.59], [9.495, 5.448, 6.926], [0.073, 0.413, 4.213], [9.975, 0.605, 8.131]], "O": [[1.695, 0.083, 2.709], [7.241, 6.058, 0.158], [9.078, 5.144, 8.907], [8.448, 10.175, 9.579], [3.355, 3.997, 1.119], [0.416, 7.398, 5.167], [5.388, 6.675, 8.609], [10.038, 7.393, 7.594], [5.8, 7.264, 5.453], [0.905, 2.217, 4.418], [6.638, 1.2, 9.566], [10.296, 1.447, 1.75], [10.125, 10.49, 6.105], [4.787, 5.677, 3.922], [2.096, 5.714, 9.692], [9.863, 1.252, 9.971], [10.277, 6.863, 2.828], [4.93, 6.767, 1.295], [0.535, 10.044, 0.375], [0.136, 4.908, 4.907], [8.977, 6.277, 4.99], [3.399, 8.13, 9.865], [7.665, 7.675, 8.977], [6.446, 3.736, 9.009], [6.128, 4.607, 1.953], [1.354, 9.9, 5.07], [7.305, 6.784, 2.758], [7.952, 8.842, 6.299], [7.491, 6.075, 7.001], [2.584, 8.816, 2.026], [5.009, 1.957, 7.508], [2.729, 10.835, 8.237], [8.312, 3.114, 1.396], [6.073, 9.914, 8.33], [10.872, 9.713, 8.605], [4.109, 2.823, 4.636], [3.631, 0.205, 5.28], [4.343, 8.563, 7.145], [1.836, 8.113, 7.817], [3.456, 7.954, 4.441], [7.273, 9.52, 3.363], [10.526, 3.8, 2.801], [7.016, 1.753, 5.207], [4.386, 2.355, 10.016], [5.908, 9.311, 0.934], [7.777, 3.808, 3.823], [2.304, 3.186, 6.676], [7.556, 0.322, 1.467], [0.045, 2.026, 7.295], [9.81, 9.861, 3.388], [8.064, 0.564, 7.435], [2.189, 4.365, 3.483], [3.569, 5.932, 6.271], [5.003, 10.698, 2.902], [5.968, 4.325, 5.867], [3.003, 10.372, 0.199], [5.842, 2.358, 2.694], [3.928, 4.593, 8.418], [1.417, 3.077, 9.277], [0.337, 4.675, 7.705], [9.054, 8.869, 0.722], [9.251, 1.483, 4.524], [8.792, 3.685, 6.161], [10.577, 3.873, 0.278], [5.981, 10.545, 5.694], [10.602, 6.974, 10.383]], "Si": [[0.784, 3.733, 3.923], [9.974, 3.033, 1.503], [10.487, 6.343, 4.323], [8.303, 2.711, 5.005], [5.631, 2.351, 9.021], [6.444, 10.26, 2.13], [4.279, 6.749, 5.053], [1.833, 10.167, 1.323], [7.077, 3.347, 2.378], [1.079, 3.192, 7.67], [6.425, 6.179, 1.518], [7.261, 10.904, 8.755]], "Zr": [[3.072, 3.827, 10.118], [4.396, 10.538, 7.12], [4.053, 4.037, 2.929], [5.262, 1.203, 4.413], [1.932, 9.557, 9.392], [8.008, 10.481, 5.32]]}}, "structure_relaxed_by_dft": {"cubic_cell_side_angstrom": 10.916, "positions_angstrom": {"Hf": [[9.424, 8.247, 9.426], [6.369, 8.041, 7.36], [2.949, 9.781, 3.956], [4.198, 8.471, 0.713], [6.955, 5.674, 4.963], [3.366, 6.654, 8.291], [0.083, 5.173, 9.78], [9.451, 10.906, 0.72], [4.189, 3.749, 6.611], [7.092, 5.575, 9.105], [8.901, 8.253, 2.486], [0.328, 8.75, 6.546], [9.517, 5.488, 6.889], [0.033, 0.451, 4.054], [9.968, 0.62, 8.233]], "O": [[1.797, 0.146, 2.645], [7.213, 6.0, 0.128], [9.094, 5.183, 8.885], [8.464, 10.179, 9.619], [3.316, 3.912, 1.166], [0.362, 7.448, 5.107], [5.382, 6.628, 8.569], [10.021, 7.422, 7.527], [5.774, 7.265, 5.478], [0.88, 2.223, 4.392], [6.624, 1.208, 9.617], [10.351, 1.488, 1.824], [10.07, 10.464, 5.994], [4.784, 5.699, 3.916], [2.093, 5.691, 9.705], [9.948, 1.195, 10.076], [10.284, 6.845, 2.77], [4.901, 6.718, 1.264], [0.605, 10.0, 0.342], [0.129, 4.938, 4.938], [8.957, 6.291, 4.941], [3.41, 8.079, 9.862], [7.639, 7.664, 8.975], [6.443, 3.721, 8.962], [6.118, 4.586, 1.966], [1.291, 9.92, 4.967], [7.29, 6.804, 2.713], [7.928, 8.862, 6.373], [7.498, 6.074, 6.979], [2.633, 8.818, 2.015], [4.975, 1.937, 7.528], [2.64, 10.805, 8.226], [8.328, 3.106, 1.413], [6.05, 9.916, 8.382], [10.851, 9.705, 8.553], [4.097, 2.823, 4.651], [3.614, 0.194, 5.299], [4.312, 8.578, 7.187], [1.812, 8.071, 7.797], [3.419, 7.971, 4.468], [7.405, 9.55, 3.446], [10.523, 3.862, 2.819], [6.997, 1.775, 5.29], [4.375, 2.362, 10.035], [5.976, 9.223, 1.049], [7.758, 3.809, 3.826], [2.274, 3.184, 6.649], [7.592, 0.29, 1.497], [10.912, 2.029, 7.31], [9.965, 9.973, 2.86], [8.06, 0.575, 7.51], [2.194, 4.411, 3.538], [3.557, 5.924, 6.271], [5.064, 10.662, 2.971], [5.941, 4.328, 5.878], [3.074, 10.337, 0.155], [5.861, 2.318, 2.723], [3.906, 4.569, 8.433], [1.399, 3.06, 9.265], [0.34, 4.685, 7.699], [9.039, 8.768, 0.644], [9.196, 1.47, 4.479], [8.799, 3.711, 6.136], [10.586, 3.893, 0.287], [5.946, 10.561, 5.768], [10.678, 7.029, 10.295]], "Si": [[0.786, 3.76, 3.947], [9.989, 3.061, 1.523], [10.469, 6.346, 4.279], [8.285, 2.718, 5.007], [5.617, 2.344, 9.032], [6.501, 10.231, 2.209], [4.256, 6.759, 5.051], [1.906, 10.172, 1.292], [7.074, 3.325, 2.38], [1.054, 3.186, 7.659], [6.408, 6.153, 1.497], [7.246, 10.894, 8.827]], "Zr": [[3.033, 3.805, 10.147], [4.351, 10.56, 7.164], [4.046, 4.034, 2.953], [5.254, 1.209, 4.457], [1.908, 9.482, 9.391], [7.963, 10.539, 5.45]]}}, "run_times": ["melt and quench on the learned potential PET-MAD-S 1.6 (with VASP's single points, to correct its pressure), 6 runs (99 to 102 atoms): 6,435 to 7,850 s each on 4 vCPUs (AMD EPYC).", "r²SCAN+rVV10 relaxation in VASP, 6 runs (99 to 102 atoms): 323 to 2,052 s each on 16 vCPUs (AMD EPYC, Intel Xeon).", "r²SCAN response to a field in VASP, 4 runs (99 to 102 atoms): 1,899 to 3,934 s each on 16 vCPUs (AMD EPYC).", "r²SCAN+rVV10 force constants in VASP, 4 runs (99 to 102 atoms): 661 to 867 s each on 16 vCPUs (AMD EPYC).", "r²SCAN+rVV10 elastic constants in VASP, 6 runs (99 to 102 atoms): 770 to 1,209 s each on 16 vCPUs (AMD EPYC, Intel Xeon).", "HSE06 levels in VASP, 4 runs (99 to 102 atoms): 173 to 305 s each on 16 vCPUs (AMD EPYC, Intel Xeon).", "r²SCAN optical spectrum in VASP, 4 runs (99 to 102 atoms): 730 to 966 s each on 16 vCPUs (AMD EPYC)."]}